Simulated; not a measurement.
{"formula": "SrCaSn2O6", "space_group": "Pmc2_1", "property": "Mössbauer parameters", "of": {"nucleus": "119Sn"}, "method": {"name": "r²SCAN", "program": "dft", "known_error": "In our tests its isomer shifts missed 27 measured ones by 0.12 mm/s on average, and its splittings were typically a quarter off, and too large for tin(II)."}, "notes": ["The parameters are for atoms at rest. Velocities are for the γ ray of 23.87 keV. The splitting has the sign of eQVzz, for the excited level's tabulated quadrupole moment Q of −132 mb (Stone, IAEA, INDC(NDS)-0833, 2021).", "The isomer shift is against CaSnO₃ or SnO₂, from the density at the nucleus by a straight line that is fitted to the measured shifts of 27 sites. How well it ranks similar crystals hasn't been tested.", "Spin–orbit coupling is left out, which can move the gradients at and beside Sn. In our tests it moved some heavy elements' by next to nothing, and Bi's in Bi₂Se₃ by over half.", "Where the asymmetry is near 1, the signs and Vzz's axis say little.", "The remaining notes are on the crystal's structure and ground state.", "The gap in r²SCAN is typically 20 to 30% too narrow, by our tests."], "structure": {"cell": {"a": 8.005, "b": 5.616, "c": 5.712}, "sites": [["Sr", "2a", 0, 0.239, 0], ["Ca", "2b", 0.5, 0.2577, 0.0863], ["Sn", "4c", 0.2545, 0.2491, 0.5389], ["O", "2a", 0, 0.324, 0.5545], ["O", "2b", 0.5, 0.1536, 0.5022], ["O", "4c", 0.2125, 0.0443, 0.2457], ["O", "4c", 0.3022, 0.4547, 0.8321]], "relaxed_in": "r²SCAN", "starting_structure": "a calculated one from the Open Quantum Materials Database"}, "values": {"sites": {"Sn": {"isomer_shift_mm_per_s": 0.07, "quadrupole_splitting_mm_per_s": -0.11, "Vzz_1e21_V_per_m2": 1.19, "asymmetry": 0.82, "Vzz_axis": "at 47° to its shortest bond (to O)"}}}, "ground_state": {"method": "r²SCAN", "program": "dft", "energy_above_hull_meV_per_atom": 11, "magnetic_order": "none"}, "notes_on_the_results": {"notes": ["By Löwdin's projections, Sn's valence shell holds 0.76 s and 1.50 p electrons, of which the p orbital along the axis of Vzz holds 0.49 electrons, and the two across it 0.50 each on average. These counts move charge from anions to cations, so they compare only between sites with like neighbours, and to about 0.03 electron. In our tests an imbalance of under 0.2 electron followed the gradient poorly. In a few test crystals an s electron was worth about +3.6 mm/s of shift, and a p electron −0.4."]}, "run_times": {"this_property": ["r²SCAN single point with electric field gradients (20 atoms, 150 k-points): 26 s on 4 vCPUs (AMD EPYC).", "r²SCAN single point (20 atoms, 150 k-points): 50 s on 4 vCPUs (AMD EPYC).", "Together these used 5.1 vCPU-minutes."]}}